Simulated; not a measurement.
{"formula": "Ba2GaAlTe5", "space_group": "Cmc2_1", "property": "effective masses", "method": {"name": "r²SCAN+rVV10 without spin–orbit coupling or phonons, as the bare bands' conductivity masses, averaged over each edge's carriers at 300 K", "program": "The DFT code and BoltzTraP2 26.3.1", "known_error": "In our tests against HSE06 with spin–orbit coupling, r²SCAN's mean masses were 8% off for the electrons of 12 semiconductors and 13% off for the holes of nine, which were mostly too light."}, "notes": ["A carrier's mass is the harmonic mean over directions.", "The distance to the next band is the least at one k-point, among the states within 0.1 eV of the edge.", "Spin–orbit coupling on its heavy atoms can change the masses markedly.", "Coordinates of k are in the reciprocal axes of the conventional cell.", "The remaining notes are on the crystal's structure and ground state.", "Without spin–orbit coupling, a narrow gap in r²SCAN+rVV10 of a compound of Sb, Te, Hg or Tl can be too wide as well as too narrow.", "With spin–orbit coupling a gap in r²SCAN+rVV10 is usually too narrow, so it needn't be nearer the real one than the gap without."], "structure": {"cell": {"a": 4.262, "b": 20.997, "c": 13.635}, "sites": [["Ba", "4a", 0, 0.1175, 0], ["Ba", "4a", 0, 0.1227, 0.389], ["Ga", "4a", 0, 0.4354, 0.2368], ["Al", "4a", 0, 0.2284, 0.6645], ["Te", "4a", 0, 0.0405, 0.628], ["Te", "4a", 0, 0.2831, 0.0305], ["Te", "4a", 0, 0.3129, 0.2971], ["Te", "4a", 0, 0.3511, 0.6939], ["Te", "4a", 0, 0.4947, 0.4033]], "relaxed_in": "r²SCAN+rVV10", "starting_structure": "a calculated one from the Alexandria database"}, "values": {"electron_mass_mₑ": 0.33, "electron_masses_by_direction_mₑ": {"along a": 0.14, "along c": 0.57, "along b": 3.0}, "electron_density_of_states_mass_mₑ": 0.54, "effective_density_of_conduction_states_at_300_K_per_cm3": 1e+19, "conduction_bottom_at": "zone-boundary point k = (0, 1, 0)", "distance_to_the_next_conduction_band_eV": 0.19, "hole_mass_mₑ": 0.59, "hole_masses_by_direction_mₑ": {"along a": 0.26, "along c": 1.3, "along b": 2.0}, "hole_density_of_states_mass_mₑ": 0.83, "effective_density_of_valence_states_at_300_K_per_cm3": 1.9e+19, "valence_top_at": "Γ", "distance_to_the_next_valence_band_eV": 0.02}, "ground_state": {"method": "r²SCAN+rVV10", "program": "dft", "energy_above_hull_meV_per_atom": 76, "magnetic_order": "none"}, "run_times": {"this_property": ["r²SCAN+rVV10 single point with band energies, 6 runs (18 atoms, 81 k-points): from 28 s (bands at 26 k-points) to 2.1 min (bands at 320 k-points) on 16 vCPUs (Intel Xeon), summing to 8.2 min.", "BoltzTraP2, band interpolation and Boltzmann transport (18 atoms, 8 bands, 515 irreducible k-points): 7 s on 4 vCPUs (AMD EPYC).", "Together these used 2.2 vCPU-hours."]}}